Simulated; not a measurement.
{"formula": "P3N5", "space_group": "C2/c", "property": "Seebeck coefficient against doping and temperature", "of": {"carriers": "holes"}, "method": {"name": "Boltzmann equation at a constant relaxation time, on HSE06's bands with spin–orbit coupling, as our own script fitted them to its levels and r²SCAN's", "program": "The DFT code and BoltzTraP2 26.3.1", "known_error": "In our only tests with gaps over 1 eV in r²SCAN, on three oxides and TiCoSb, whose gaps reach 2.2 eV, it fell short of all 14 measured coefficients, typically by a third. Our checks add no k-points between the lines that a note describes, so a value can occasionally be off by several times what they show, above all where many bands cross near an edge, as in a supercell."}, "notes": ["Each mass is that of one parabolic band with as many holes and the same conductivity or Seebeck coefficient.", "The values without an axis are for grains of all orientations side by side. In so low a symmetry the axes are the conductivity's principal ones, which are found anew at each doping and temperature.", "While one sign of carrier conducts, the coefficient depends on how the relaxation time changes with energy, and not on its length. The second set of values has scattering in proportion to the density of states, which in doped crystals missed measurements by more, nearly always falling short, and sometimes had the wrong sign.", "The highest power factor is sought among the dopings of 10¹⁷ to 10²¹ per cm³ that give the coefficient the carriers' own sign, and leave the Fermi level within 0.5 eV of the gap.", "Doping only moves the Fermi level in the static crystal's bands, which is crude at 10²¹ per cm³. Phonon drag and polarons are left out, and whether the crystal can be so doped or so heated isn't calculated.", "The remaining notes are on the crystal's structure and ground state.", "A measured crystal that otherwise matches it is reported with a distortion to a lower symmetry, which the calculated one lacks.", "The gap in r²SCAN is typically 20 to 30% too narrow, by our tests."], "structure": {"cell": {"a": 8.132, "b": 5.862, "c": 9.183, "beta": 115.73}, "sites": [["P", "4e", 0, 0.4825, 0.25], ["P", "8f", 0.134, 0.2041, 0.0551], ["N", "4a", 0, 0, 0], ["N", "8f", 0.1315, 0.3612, 0.1914], ["N", "8f", 0.1448, 0.3554, 0.9001]], "relaxed_in": "r²SCAN", "starting_structure": "a measured one from the Crystallography Open Database"}, "values": {"net_doping_per_cm3": [1e+18, 1e+19, 1e+20, 1e+21], "seebeck_coefficient_microvolt_per_K": {"300 K": [495, 300, 126, null], "600 K": [596, 399, 213, null], "900 K": [671, 474, 283, null]}, "seebeck_coefficient_with_scattering_by_density_of_states_microvolt_per_K": {"300 K": [444, 250, 84, null], "600 K": [530, 333, 145, null], "900 K": [586, 388, 195, null]}, "seebeck_coefficient_by_axis_microvolt_per_K": {"best conducting": {"300 K": [498, 302, 129, null], "600 K": [602, 404, 218, null], "900 K": [677, 480, null, null]}, "second": {"300 K": [491, 296, 121, null], "600 K": [584, 387, 199, null], "900 K": [null, null, null, null]}, "third": {"300 K": [495, 300, 126, null], "600 K": [602, 405, 220, null], "900 K": [null, null, null, null]}}, "conductivity_over_relaxation_time_1e18_per_ohm_m_s": {"300 K": [0.028, 0.28, 2.6, null], "600 K": [0.024, 0.24, 2.3, null], "900 K": [null, null, null, null]}, "conductivity_over_relaxation_time_by_axis_1e18_per_ohm_m_s": {"best conducting": {"300 K": [0.04, 0.4, 3.8, null], "600 K": [0.036, 0.36, 3.5, null], "900 K": [0.03, 0.3, null, null]}, "second": {"300 K": [0.026, 0.26, 2.4, null], "600 K": [0.022, 0.21, 2.0, null], "900 K": [null, null, null, null]}, "third": {"300 K": [0.017, 0.17, 1.6, null], "600 K": [0.015, 0.15, 1.5, null], "900 K": [null, null, null, null]}}, "fermi_level_below_the_valence_band_top_eV": {"300 K": [-0.08, -0.02, 0.07, 0.27], "600 K": [-0.23, -0.11, 0.03, 0.24], "900 K": [-0.41, -0.23, -0.04, 0.2]}, "conductivity_mass_in_electron_masses": {"300 K": [1.0, 1.0, 1.1, null], "600 K": [1.2, 1.2, 1.2, null], "900 K": [null, null, null, null]}, "seebeck_mass_in_electron_masses": {"300 K": [1.0, 1.0, 1.0, null], "600 K": [1.1, 1.1, 1.2, null], "900 K": [1.3, 1.3, 1.4, null]}, "highest_power_factor_over_relaxation_time_1e10_W_per_m_K2_s": {"300 K": null, "600 K": null, "900 K": null}, "doping_at_that_power_factor_per_cm3": {"300 K": null, "600 K": null, "900 K": null}, "seebeck_coefficient_at_that_power_factor_microvolt_per_K": {"300 K": null, "600 K": null, "900 K": null}, "with_a_coefficient_of_at_least_100_microvolt_per_K": {"highest_power_factor_over_relaxation_time_1e10_W_per_m_K2_s": {"300 K": null, "600 K": null}, "doping_at_that_power_factor_per_cm3": {"300 K": null, "600 K": null}, "seebeck_coefficient_at_that_power_factor_microvolt_per_K": {"300 K": null, "600 K": null}}, "gap_of_these_bands_eV": 5.06}, "ground_state": {"method": "r²SCAN", "program": "dft", "energy_above_hull_meV_per_atom": 0, "magnetic_order": "none"}, "notes_on_the_results": {"notes": ["The bands are r²SCAN's, corrected by a fit to HSE06's own levels at 46 k-points. Near the edges the fit misses a point that is left out of it by about 1 meV, on average.", "The bands have a gap of 5.06 eV, against a gap of 4.15 eV in r²SCAN with spin–orbit coupling.", "Within 0.3 eV of their top, the valence bands have maxima at Γ (one valley) and at the zone-boundary point k = (0.5, 0.5, 0) (2 valleys, 0.27 eV lower). Here k is in the reciprocal axes of the conventional cell. Valleys with a barrier of under 15 meV between them count as one. Where two bands cross, the interpolation can make the crossing look like a valley.", "The sums count the calculated bands' states within 1.2 eV of the band edges, with BoltzTraP2's limit on the Fermi function's argument (fd._FD_XMAX) set to 60. For the second set, our script finds the mean squared velocity at each energy in bins of 0.005 meV, on up to eight randomly shifted k-meshes.", "BoltzTraP2 interpolated the bands from 3,832 k-points that symmetry leaves distinct, and misses further points near the edges by about 1 meV. The crystal's lattice planes lie up to 8.3 Å apart, so each k-point near a band edge was put on a line of 16 across the zone, at right angles to those planes. As a check, the sums were repeated with lines of half as many, and with a Fourier series that is smoother from one line to the next, each time with other random shifts. That changes the given tables of Seebeck coefficients and conductivities by 5% or less, with a coefficient's size taken as at least 86 μV/K and at most 500. Any that it changes by over 5%, or doesn't give, is null, as is an axis's coefficient wherever its conductivity is. So is any mass or power factor that rests on one, or itself changes by over 10%, or whose best doping isn't settled.", "The remaining notes are on the crystal's structure and ground state.", "The crystal's relaxation began in space group Cc with 16 atoms in the primitive cell, and ended within 0.03 Å of the higher symmetry of space group C2/c."]}, "run_times": {"this_property": ["r²SCAN+SOC single point with band energies, 27 runs (16 atoms, 50 k-points): from 13 s (bands at 12 k-points) to 8.1 min (bands at 166 k-points) on 16 vCPUs, summing to 45 min.", "Gaussian-process model of a hybrid's correction to the bands, 3 runs: 2 s each on 4 vCPUs (AMD EPYC), summing to 6 s.", "HSE06+SOC single point with band energies, 2 runs (16 atoms, 30 k-points, light settings): 2.6 min (bands at 15 k-points) and 3.2 min (bands at 19 k-points) on 16 vCPUs (AMD EPYC).", "BoltzTraP2, band interpolation and Boltzmann transport, 3 runs (16 atoms, 7 bands): from 28 s (1,920 irreducible k-points) to 87 s (3,832 irreducible k-points) on 4 vCPUs (AMD EPYC), summing to 3.0 min.", "BoltzTraP2, band interpolation and search for valleys (16 atoms, 7 bands, 516 irreducible k-points): 5 s on 4 vCPUs (AMD EPYC).", "Together these used 14 vCPU-hours."]}}